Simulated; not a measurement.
{"formula": "Ti2FePt9", "space_group": "P4/mmm", "property": "Bader charges", "method": {"name": "r²SCAN, with Bader's analysis of the density", "program": "our DFT code", "known_error": "In our tests on over 100 crystals, our DFT code's and VASP's mean charges of an element differed by 0.01 e in the median, and by about 0.3 e at most, in perchlorates, where our DFT code's match a calculation with all the electrons."}, "notes": ["Sites are numbered by element in the order of the structure's list, and are given only where an element's atoms differ by 0.05 e or more.", "A Bader charge is not an oxidation state: in a salt it's usually smaller, and in an alloy it also counts how the atoms share the space.", "Our own script averages the atoms' charges, and gives any maximum of the density on a bond between two like atoms of a non-metal or metalloid to those atoms.", "Electrons between the atoms, as in an electride, count as an atom's unless the density has a maximum there.", "The values leave out spin–orbit coupling.", "The remaining notes are on the crystal's structure and ground state.", "r²SCAN can give a metal moments that are too large, or that the real one lacks, and can choose the wrong order."], "structure": {"cell": {"a": 3.907, "c": 11.732}, "sites": [["Ti", "2g", 0, 0, 0.3291], ["Fe", "1a", 0, 0, 0], ["Pt", "1c", 0.5, 0.5, 0], ["Pt", "2e", 0, 0.5, 0.5], ["Pt", "2h", 0.5, 0.5, 0.3338], ["Pt", "4i", 0, 0.5, 0.1678]], "relaxed_in": "r²SCAN", "starting_structure": "a calculated one from the Alexandria database"}, "values": {"mean_charges_e": {"Ti": 1.7, "Fe": 1.04, "Pt": -0.49}, "charges_of_unlike_sites_e": {"Pt1": -0.4, "Pt2": -0.54, "Pt3": -0.54, "Pt4": -0.47}, "mean_basin_volumes_Å3": {"Ti": 8.7, "Fe": 9.8, "Pt": 16.9}}, "ground_state": {"method": "r²SCAN", "program": "our DFT code", "energy_above_hull_meV_per_atom": 0, "magnetic_order": "antiferromagnetic"}, "run_times": {"this_property": ["Our DFT code, r²SCAN single point with Bader charges (24 atoms, 320 k-points, spin-polarised): 76 s on 16 vCPUs (AMD EPYC)."]}}